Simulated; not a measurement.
{"formula": "CH5MnO4P", "space_group": "Pnma", "property": "magnetic ground state among collinear orders", "method": {"name": "r²SCAN+rVV10", "program": "dft", "known_error": "On insulators without a U in our tests, it told rightly whether a magnet has a net moment or is an antiferromagnet in 124 of 135, missed measured ordered moments by 0.4 μB on average, and gave an order to 9 of 22 that really have none. Its competing phases and elements may have used any of our builds. Put on one zero, their energies agreed within 0.13 meV per atom in nine of ten, but about one magnetic run in fifty ended in another state."}, "notes": ["The moments are spins alone, and a site's is that within a sphere whose radius is about 0.4 of its atom's shortest bond.", "Without a U, the gap in r²SCAN+rVV10 of a compound with moments on an open d shell can be several times too narrow."], "caution": "Some of these results are doubtful; see the notes after them.", "values": {"magnetic_order": "antiferromagnetic", "kind_of_order_is_decided_in_this_method": true, "net_moment_μB_per_formula_unit": 0.0, "site_moments_μB": {"Mn": [4.18, -4.18]}, "list_of_orders": [{"order": "the ground state's order (spins opposed in all of the Mn–Mn pairs at 3.79 Å and none at 8.51 Å)", "energy_meV_per_magnetic_atom": -13.5}, {"order": "spins opposed in all of the Mn–Mn pairs at 3.79 Å and half at 8.51 Å", "energy_meV_per_magnetic_atom": -13.5}, {"order": "spins opposed in all of the Mn–Mn pairs at 3.79 Å and all at 8.51 Å", "energy_meV_per_magnetic_atom": -13.5}, {"order": "spins opposed in half of the Mn–Mn pairs at 3.79 Å and all at 8.51 Å", "energy_meV_per_magnetic_atom": -9.2}, {"order": "parallel spins", "energy_meV_per_magnetic_atom": 0}]}, "structure": {"cell": {"a": 16.972, "b": 5.778, "c": 4.82}, "sites": [["Mn", "4c", 0.2359, 0.25, 0.1777], ["H", "4c", 0.4645, 0.25, 0.0321], ["H", "8d", 0.018, 0.5969, 0.2178], ["H", "8d", 0.1472, 0.116, 0.7302], ["C", "4c", 0.4547, 0.25, 0.8084], ["P", "4c", 0.3513, 0.25, 0.7391], ["O", "4c", 0.1443, 0.25, 0.8525], ["O", "4c", 0.3381, 0.25, 0.4285], ["O", "8d", 0.186, 0.5362, 0.3839]], "relaxed_in": "r²SCAN+rVV10", "starting_structure": "a calculated one from the Materials Project"}, "ground_state": {"method": "r²SCAN+rVV10", "program": "dft", "energy_above_hull_meV_per_atom": 40}, "notes_on_the_results": {"notes": ["By their coarse meshes of k-points, the list's energies can be several meV off.", "In a separate calculation of its elastic constants at 0 K, a strain lowered the structure's energy, so it came out mechanically unstable. These values are for it undistorted.", "The crystal's relaxation began in space group Pna2_1 with 48 atoms in the primitive cell, and ended within 0.03 Å of the higher symmetry of space group Pnma.", "Spins are opposed in all of the Mn–Mn pairs at 3.79 Å and in none at 4.82 Å. The spins form alternating (010) layers, 2.9 Å apart.", "This is the lowest state found from 16 collinear starts. The list's distances and energies, per Mn, are from rougher runs with fewer k-points, on the structure relaxed from parallel spins. With the two compared states relaxed and with the full k-points, this state lies 13.9 meV per Mn below parallel spins. The list leaves out further states, from −9.2 up."]}}